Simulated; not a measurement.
{"step": "TiCl4* + SiCl3* → TiCl3* + SiCl4*", "face": "C49-TiSi₂(021)", "about": "Part of a network of reactions for the thermal atomic layer deposition of TiSi2 on itself. The slab was cut from the crystal at rev-vdW-DF2's lattice (a = 3.537, b = 13.585, c = 3.572 Å), and is 8.6 Å thick, with its lowest 56% of atoms held and Si outermost. In rev-vdW-DF2 it had the lowest surface energy, by only 0.1%, of 34 endings of 9 low-index faces that aren't polar, each in its smallest cell, at chemical potentials midway between those of the film's equilibria with its two neighbouring solids. In rev-vdW-DF2's tests of this slab with Cl, CO and an adatom, a finer k-mesh than the energies' moved an energy of adsorption by up to 0.010 eV (0.7%), a wider cell (where the site was the same) by 0.01 eV (0.8%), and more held layers by 0.04 eV (3.3%), where the percentages are of those energies' mean size. By rev-vdW-DF2's static energies this ending would take up more Si even at the film's Si-poor limit, so a lone fragment here binds to a face that would probably be partly covered. The solid TiSi2 of a cycle's reactions is the usual form, against which this one's static energy is -0.015 eV an atom in rev-vdW-DF2. The film is taken to be this form of the crystal, though it may grow in another, or be amorphous.", "method": "Plane-wave PAW DFT in our DFT code. rev-vdW-DF2 made the structures and vibrations, from starts that learned potentials proposed, and r²SCAN+rVV10, optB88-vdW and RPBE are single points on those structures. optB88-vdW is close kin to rev-vdW-DF2, so their agreement shows little, and RPBE has no dispersion, so it binds large fragments too weakly. A star marks what is adsorbed. Each fragment is alone in its cell on a clean face, where a film that grows is crowded and rough. Energies are electronic, with no zero-point energy unless they say so. The slab is Ti30Si60, with its lowest 50 atoms held, in a cell of 1.36 nm² by 27.5 Å, with a dipole correction. Its k-mesh is 2×2 shifted for structures and 3×3 for energies, which are extrapolated from a Gaussian smearing of 0.2 eV. Each energy had a search for lower electronic states. rev-vdW-DF2's also tested for a magnet, and the other methods have spin only where it found one. Wavenumbers are with the slab held still, so by the reduced mass the stretch of a bond to one of its atoms is too low, by up to about half where that atom is much the lighter. Reactants and products are each at their lowest found, and apart, from runs that aren't among those timed here. For a metal complex that any cycle doses, a whole silane, H2, O2, O3 and N2O, that is only among the forms in which it lands from the gas. Atoms count as bonded within 1.22 times the sum of their covalent radii plus 0.1 Å, and hollows of different stacking aren't told apart.", "search": "The learned potential PET-MAD began 36 scans and 80 guesses with the bonds half made, and refined the lowest, which it also tried at 24 other places. Another learned potential climbed from 32 copies of the lowest tops. DFT tried 1 of the lowest paths, and a lower one may exist. Moves between sites and conformers are taken to be faster than the step. One calculator jumped between all these structures, which is the likely cause of any warning on its trajectory's energy.", "known_errors": ["Against 15 barriers of small molecules on Ru, Rh, Ir and NiAl, derived from measurements (three are those of functionals that match molecular beams, one of them RPBE), the mean absolute error was 0.41 eV (46% of the mean size) in rev-vdW-DF2, 0.50 (55%) in r²SCAN+rVV10, 0.35 (39%) in optB88-vdW and 0.16 (18%) in RPBE. On average rev-vdW-DF2 put the 7 from the gas 0.56 eV (77%) too low, the 5 splittings on the surface 0.29 eV (31%) too low and the 3 recombinations 0.28 eV (22%) too high. In rev-vdW-DF2, 29 differences between them of over 0.2 eV (0.87 on average) were 58% off, and 86% had the right sign. So rev-vdW-DF2 missed our pass mark (0.2 eV and 25%, with differences under 50% off and 85% right in sign). RPBE met it. Trends between faces are barely tested. No measured case had a halogen, a precursor or a large ligand, or was on Mo or a silicide.", "In all 26 whole reactions that were checked against tabulated enthalpies (of metal halides, carbonyls and RuO₄), all four methods put the way from the gaseous precursor to the film too far uphill, by a mean 1.6 to 1.9 eV a molecule (47% to 57% of the mean size). Their spread doesn't show this error, and how it's shared among the steps is unknown.", "A random 162 steps were searched again on PET-MAD alone, about three times as hard and from another seed. In rev-vdW-DF2 its top was over 0.1 eV lower (about 14% of a typical barrier) in 24, and that much higher in 11. Only 10 of the lower ones were converged saddles that lead to the products, and those were at most 0.5 eV lower.", "As a test of the program alone, VASP made r²SCAN+rVV10 single points on the same structures for 1099 steps of smaller fragments without spin. Its barriers differed from our DFT code's by a mean 0.004 eV (0.6% of their mean size), and by at most 0.03."], "outcome": "On the lowest proposed path DFT couldn't converge this step's saddle, so the barrier is only an estimate, which may be too high or too low. The top is no stationary point: DFT relaxed it with its reacting coordinates held where PET-MAD's path was highest, and with springs on any other bond within the adsorbate that was about to part. Its distances from the slab were held too, as a first relaxation slid away from that point or was otherwise unsound. ", "reaction_energy_eV": {"rev-vdW-DF2": -0.18, "r²SCAN+rVV10": -0.26, "optB88-vdW": -0.14, "RPBE": 0.28, "range": "0.54 eV, 251% of their mean size (0.12 eV without RPBE)", "signs": "differ, but only by RPBE's"}, "in_rev-vdW-DF2": {"apart": {"TiCl4*": "no bond to the slab", "SiCl3*": "Si to 1 Si", "TiCl3*": "Ti to 2 Si and 2 Ti; Cl to 2 Ti (×2)", "SiCl4*": "no bond to the slab"}, "at_the_top": {"bonds_to_the_slab_Å": {"Si7–Si(s)": [2.34]}, "own_bonds_Å": {"Ti1–Cl2": 2.22, "Ti1–Cl3": 2.23, "Ti1–Cl4": 2.19, "Ti1–Cl5": 2.2, "Cl6–Si7": 2.06, "Si7–Cl8": 2.07, "Si7–Cl9": 2.07}, "bader_charge_e": -0.46, "bader_charges_e": {"Ti1": 1.89, "Cl2": -0.54, "Cl3": -0.54, "Cl4": -0.47, "Cl5": -0.53, "Cl6": -0.73, "Si7": 1.93, "Cl8": -0.73, "Cl9": -0.74}, "work_function_eV": {"clean": 4.95, "with_it": 5.29}, "largest_move_of_a_slab_atom_Å": 0.17, "wavenumbers_cm-1": "6i 15 18 25 29 32 44 52 59 85 89 102 109 110 120 136 139 166 177 279 331 433 448 457 476 530 535", "structure_Å": "Ti1 0.00 0.00 3.24; Cl2 -1.41 -1.66 2.80; Cl3 -0.73 1.99 2.54; Cl4 -0.03 0.13 5.42; Cl5 2.09 -0.44 2.72; Cl6 -4.35 2.34 2.72; Si7 -4.89 4.17 1.93; Cl8 -6.71 4.61 2.81; Cl9 -3.54 5.58 2.61; Si(s) -5.21 4.06 -0.38"}}, "notes": ["TiCl4* is taken as it lands from the gas, with no full bond from its Ti to the slab. A form with one may be much lower, and may be the one in which it lands on another face.", "SiCl4* is taken as it lands from the gas, with no full bond from its Si to the slab. A form with one may be much lower, and may be the one in which it lands on another face.", "Past the top further bonds part, to give TiCl3* + SiCl3* + Cl*, so the path doesn't end at the equation's products, and any backward rate follows only from detailed balance.", "In RPBE the top lies below the reactants or the products, so the barrier is only the rise to the higher of those."], "doubts": ["Some of these results are doubtful; see the notes after them."], "notes_on_the_results": {"doubts": ["TiCl3* moves an atom of the slab by 1.33 Å, so it doesn't simply lie on the face as that was cut."]}, "run_times": ["a search for a fragment's poses with the learned potential PET-MAD (95 atoms): 614 s on 16 vCPUs (Intel Xeon).", "a search for a step's saddles with the learned potential PET-MAD (99 atoms): 5,796 s on 16 vCPUs (AMD EPYC).", "rev-vdW-DF2 search for a saddle and its ends in our DFT code, with the learned potential PET-MAD choosing the steps, 2 runs (99 atoms): 465 to 4,925 s each on 16 vCPUs (AMD EPYC, Intel Xeon).", "rev-vdW-DF2 relaxation of a slab in our DFT code (90 atoms): 52 s on 16 vCPUs (Intel Xeon).", "rev-vdW-DF2 single point on a slab in our DFT code, with a search for lower electronic states, 3 runs (90 to 99 atoms): 22 to 429 s each on 16 vCPUs (AMD EPYC).", "r²SCAN+rVV10 single point on a slab in our DFT code, with a search for lower electronic states, 2 runs (90 to 99 atoms): 124 to 217 s each on 16 vCPUs (AMD EPYC, Intel Xeon).", "optB88-vdW single point on a slab in our DFT code, with a search for lower electronic states, 2 runs (90 to 99 atoms): 65 to 68 s each on 16 vCPUs (AMD EPYC, Intel Xeon).", "RPBE single point on a slab in our DFT code, with a search for lower electronic states, 2 runs (90 to 99 atoms): 38 to 61 s each on 16 vCPUs (AMD EPYC, Intel Xeon).", "searches for saddles and their ends with a learned potential, and not DFT (99 atoms): 21 s on one shared H100.", "rev-vdW-DF2 relaxation of a held top in our DFT code, with the learned potential PET-MAD choosing the steps (99 atoms): 141 s on 16 vCPUs (Intel Xeon).", "rev-vdW-DF2 force constants of an adsorbate by finite differences in our DFT code, 2 runs (99 atoms): 385 to 495 s each on 16 vCPUs (AMD EPYC)."]}